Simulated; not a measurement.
{"formula": "LaAuOSe", "space_group": "P2_1", "property": "refractive index and optical absorption", "method": {"name": "r²SCAN+rVV10 by independent particles, moved to HSE06's gap, without excitons, local fields, phonons or spin–orbit coupling", "program": "dft", "known_error": "In our tests on 54 crystals with direct gaps over 1.2 eV, it missed the refractive index measured below the gap by 3% on average, while Abbe numbers were about a quarter too high, and absorption near the edge was often only half the measured."}, "notes": ["If p, d or f levels of Au form a band edge, spin–orbit coupling mixes them, which can brighten a weak or forbidden transition, though not one that parity forbids, and can shrink the spread between polarisations. r²SCAN+rVV10 misplaces the f levels of La, so the transitions from or to them are unreliable.", "The onsets share the error of HSE06's gap. In our tests on 150 semiconductors to which it gave 1 to 4 eV, HSE06 missed the measured gap by 0.3 eV on average, and was up to about 1 eV too narrow in ionic ones.", "Coordinates of k are in the reciprocal axes of the conventional cell.", "The remaining notes are on the crystal's structure and ground state.", "In our tests on compounds of Rh, Ir, Pd, Pt or Au with oxygen or a halogen, the gap in r²SCAN+rVV10 was typically 30 to 50% narrower than HSE06's, which may itself be too wide."], "caution": "The crystal's structure or ground state is in some doubt; see the notes after the results.", "values": {"refractive_index_at_long_wavelengths": 2.7, "electronic_permittivity": 7.28, "refractive_index_at_589_nm": 3.1, "refractive_index_at_589_nm_by_polarisation": {"along c": 2.94, "along b": 3.04, "along a": 3.29}, "birefringence_at_long_wavelengths": 0.153, "birefringence_at_589_nm": 0.349, "abbe_number": null, "onset_of_direct_absorption_at_1_per_μm_eV": 2.23, "onset_above_band_gap_eV": 0.09, "onset_of_direct_absorption_at_10_per_μm_eV": 2.67, "direct_absorption_at_589_nm_per_μm": 0, "efficiency_of_an_ideal_solar_cell_0.5_μm_thick_by_direct_absorption_percent": 17.8}, "structure": {"cell": {"a": 5.847, "b": 5.878, "c": 10.209, "beta": 92.27}, "sites": [["La", "2a", 0.0077, -0.0013, 0.1185], ["La", "2a", 0.497, 0.0004, 0.8855], ["Au", "2a", 0.2092, 0.2091, 0.6435], ["Au", "2a", 0.3748, 0.5399, 0.484], ["O", "2a", 0.2487, 0.2478, -0.0022], ["O", "2a", 0.2462, 0.7508, -0.0017], ["Se", "2a", 0.0888, 0.4462, 0.308], ["Se", "2a", 0.4983, 0.5192, 0.7192]], "relaxed_in": "r²SCAN+rVV10", "starting_structure": "a calculated one from the Open Quantum Materials Database"}, "ground_state": {"method": "r²SCAN+rVV10", "program": "dft", "energy_above_hull_meV_per_atom": 92, "magnetic_order": "none"}, "notes_on_the_results": {"notes": ["Every transition is moved up by 0.54 eV, which makes the least direct gap 2.14 eV, as in HSE06. That is also its band gap.", "The transition across r²SCAN+rVV10's least direct gap, at the zone-boundary point k = (0, 0, 0.5), is weak: its Kane energy 2|p|²/m is 0.19 eV, as a mean over polarisations. The first transition at that point whose mean Kane energy is 1 eV or more lies 0.69 eV higher.", "Some polarisation reaches 1 per μm at 2.18 eV, and at 2.34 eV all of them do, a spread of 0.16 eV. The first polarisation lies along b and the last nearly perpendicular to the ab plane, 90° apart.", "Up to 9 eV, the mean ε₂, smoothed by 0.1 eV, has peaks of 8.5 at 4.7 eV and 6.4 at 6.8 eV.", "The mean index rises by 0.2789 from 656 to 486 nm, for an Abbe number of 7.5, which doesn't count, since the crystal absorbs at or near those wavelengths.", "Sunlight (AM1.5G) offers 11.8 mA/cm² above the band gap of 2.14 eV, of which a film 500 nm thick on a mirror, with no reflection at its front, absorbs 10.5. With only the radiative loss of a perfect absorber with that gap, a film's efficiency would be 17.8%.", "The remaining notes are on the crystal's structure and ground state.", "The crystal's relaxation moved far from the starting structure.", "Another structure of this formula, one from OQMD in space group Cmme, lies 89 meV per atom below the crystal."]}, "run_times": {"this_property": ["HSE06 single point with band energies, 2 runs (16 atoms, 36 k-points): 22 s (bands at 1 k-point) and 31 s (bands at 7 k-points) on 16 vCPUs (AMD EPYC).", "r²SCAN+rVV10 single point with independent-particle optics (16 atoms, 60 k-points, 218 bands, k·p interpolation between the k-points): 5.4 min on 4 vCPUs (Intel Xeon).", "r²SCAN+rVV10 single point with independent-particle optics (16 atoms, 60 k-points, 1 k-point for the optics, 75 empty bands): 2.2 min on 4 vCPUs (Intel Xeon).", "Together these used 44 vCPU-minutes."]}}